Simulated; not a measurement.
{"formula": "LaNb7O12", "space_group": "P2_1/c", "property": "self-trapping of a carrier as a small polaron", "of": {"carrier": "hole"}, "method": {"name": "r²SCAN supercell at one k-point, searched from several distortions in PBEsol, with the carrier's self-interaction avoided by taking its energy from an orbital of the distorted, neutral cell and its forces from a run with a twentieth of it, and corrected for the cell's size", "program": "VASP 6.6.1, with our DFT code for the permittivities, and pydefect 0.10.1 for the correction", "known_error": "In 34 cases in oxides and halides, of which only three were free holes, it agreed with measurement on whether a carrier traps itself."}, "caution": "Some of these results are doubtful; see the notes after them.", "values": {"trapping_energy_eV": null}, "structure": {"cell": {"a": 10.797, "b": 9.226, "c": 10.341, "beta": 104.35}, "sites": [["La", "4e", 0.3335, 0.017, 0.0508], ["Nb", "4e", -0.0001, 0.1146, 0.8398], ["Nb", "4e", 0.1489, 0.6273, 0.9613], ["Nb", "4e", 0.1553, 0.1254, 0.6176], ["Nb", "4e", 0.2799, 0.1159, 0.4075], ["Nb", "4e", 0.2824, 0.6235, 0.2324], ["Nb", "4e", 0.4118, 0.6343, 0.0319], ["Nb", "4e", 0.419, 0.1192, 0.6846], ["O", "2a", 0, 0, 0], ["O", "2c", 0, 0, 0.5], ["O", "4e", 0.0043, 0.2323, 0.6839], ["O", "4e", 0.1363, 0.741, 0.621], ["O", "4e", 0.1388, 0.5056, 0.7839], ["O", "4e", 0.1508, 0.0089, 0.7937], ["O", "4e", 0.1508, 0.236, 0.9541], ["O", "4e", 0.2809, 0.7291, 0.4208], ["O", "4e", 0.2912, 0.2313, 0.2206], ["O", "4e", 0.4139, 0.7304, 0.6873], ["O", "4e", 0.4238, 0.2491, 0.0186], ["O", "4e", 0.4292, 0.502, 0.3562], ["O", "4e", 0.4309, 0.5007, 0.8621]], "relaxed_in": "r²SCAN", "starting_structure": "a calculated one from the Materials Project"}, "ground_state": {"method": "r²SCAN", "program": "our DFT code", "energy_above_hull_meV_per_atom": 0, "magnetic_order": "none"}, "notes_on_the_results": {"notes": ["The supercell has 80 atoms, and its images lie 9.2 Å apart. In that cell, at one mean-value k-point, away from Γ, VASP relaxed seven starting distortions with PBEsol, in which none gave a state that counts as trapped, and then the likeliest of them with r²SCAN. In r²SCAN, at that k-point, the undistorted cell's highest filled orbital is 86% on Nb and 13% on O, counting only what lies within spheres about the atoms. The hole's level is the energy of the highest filled orbital of the distorted, neutral cell.", "Self-trapping energy: not settled, since from one starting structure its level reached the other band edge, which a semilocal gap puts too near, and the method can't follow it there.", "No starting structure that finished left the hole localised.", "The remaining notes are on the crystal's structure and ground state.", "At its size, the gap in r²SCAN is typically 20 to 40% too narrow, by our tests, and can be under half the real one."]}, "run_times": {"this_property": ["Our DFT code, r²SCAN single point (80 atoms, 12 k-points): 94 s on 4 vCPUs (Intel Xeon Platinum 8488C).", "Our DFT code, r²SCAN DFPT Γ-point phonons, permittivity and Born charges with their ground state (80 atoms, 36 k-points, further k-points of its own for the field's response): 46 s on one H100 GPU."]}}